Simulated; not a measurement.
{"formula": "SrLa5F17", "space_group": "Cm", "property": "elastic stiffness", "method": {"name": "r²SCAN, from the stresses under small strains with the atoms relaxed, at 0 K", "program": "dft", "known_error": "In our tests of r²SCAN on semiconductors and insulators without moments, the bulk modulus was typically 6% from the measured one (167 crystals), and the shear modulus 4%, mostly too high (57)."}, "notes": ["The remaining notes are on the crystal's structure and ground state.", "The gap of a halide in r²SCAN is typically 25 to 35% too narrow, by our tests."], "caution": "Some of these results are doubtful; see the notes after them.", "structure": {"cell": {"a": 7.11, "b": 12.585, "c": 7.345, "beta": 90.36}, "sites": [["Sr", "2a", -0.0013, 0, -0.0011], ["La", "2a", 0.3422, 0, 0.4693], ["La", "4b", 0.006, 0.3367, 0.9632], ["La", "4b", 0.3191, 0.3262, 0.4651], ["F", "2a", 0.0234, 0, 0.3502], ["F", "2a", 0.2686, 0, 0.783], ["F", "2a", 0.3804, 0, 0.1366], ["F", "2a", 0.6597, 0, 0.8869], ["F", "2a", 0.6791, 0, 0.4496], ["F", "4b", 0.0099, 0.3497, 0.6342], ["F", "4b", 0.1547, 0.163, 0.5162], ["F", "4b", 0.1725, 0.1732, 0.0171], ["F", "4b", 0.2997, 0.3619, 0.147], ["F", "4b", 0.3541, 0.3225, 0.7928], ["F", "4b", 0.4763, 0.1832, 0.3004]], "relaxed_in": "r²SCAN", "starting_structure": "a calculated one from the Alexandria database"}, "values": {"bulk_modulus_GPa": null, "shear_modulus_GPa": null, "young_modulus_GPa": null, "poisson_ratio": null, "elastically_stable": null, "elastic_constants_GPa": null, "density_g_per_cm3": 5.58}, "ground_state": {"method": "r²SCAN", "program": "dft", "energy_above_hull_meV_per_atom": 28, "magnetic_order": "none"}, "notes_on_the_results": {"notes": ["A strain of about 1% moves atoms by up to 0.20 Å, too far for the stresses to be taken as linear in it, so there are no reliable elastic constants. The crystal is very soft along that motion, or unstable. Atoms of the site F10, counting that element's sites in the structure's order, move furthest, one of them roughly along [210], under the strain ε₂ = −1%, ε₄ = +1.5% (x along a and y in the plane of a and b).", "A linear fit to the stresses all the same gives, in GPa, C₁₁ = 167, C₁₂ = 81.7, C₁₃ = 55.9, C₂₂ = 143, C₂₃ = 36.8, C₃₃ = 191, C₄₄ = 9.0, C₅₅ = 25.8, C₆₆ = 34.5, C₁₅ = −1.0, C₂₅ = −2.8, C₃₅ = −3.6, C₄₆ = −9.6 (atoms relaxed under strains of about 1%, x along a and y in the plane of a and b). Hill's mean of those gives a bulk modulus of 93.7 GPa and a shear modulus of 26.8 GPa. These numbers may be far off, and don't count as results."]}, "run_times": {"this_property": ["r²SCAN relaxation in a fixed cell for the elastic constants, 8 runs (23 atoms, 60 k-points): from 21 s to 47 s (both of those: 4 steps) on 16 vCPUs, summing to 4.6 min."]}}